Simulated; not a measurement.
{"formula": "MgPt2Zn5", "space_group": "Immm", "property": "Bader charges", "method": {"name": "r²SCAN, with Bader's analysis of the density", "program": "our DFT code", "known_error": "In our tests on over 100 crystals, our DFT code's and VASP's mean charges of an element differed by 0.01 e in the median, and by about 0.3 e at most, in perchlorates, where our DFT code's match a calculation with all the electrons."}, "notes": ["A Bader charge is not an oxidation state: in a salt it's usually smaller, and in an alloy it also counts how the atoms share the space.", "Our own script averages the atoms' charges, and gives any maximum of the density on a bond between two like atoms of a non-metal or metalloid to those atoms.", "Electrons between the atoms, as in an electride, count as an atom's unless the density has a maximum there.", "The values leave out spin–orbit coupling."], "values": {"mean_charges_e": {"Mg": 1.6, "Pt": -1.5, "Zn": 0.28}, "mean_basin_volumes_Å3": {"Mg": 6.3, "Pt": 25.0, "Zn": 14.6}}, "structure": {"cell": {"a": 4.236, "b": 7.629, "c": 8.01}, "sites": [["Mg", "2a", 0, 0, 0], ["Pt", "4j", 0.5, 0, 0.192], ["Zn", "2d", 0.5, 0, 0.5], ["Zn", "8l", 0, 0.169, 0.3281]], "relaxed_in": "r²SCAN", "starting_structure": "a calculated one from the Alexandria database"}, "ground_state": {"method": "r²SCAN", "program": "our DFT code", "energy_above_hull_meV_per_atom": 99, "magnetic_order": "none"}, "run_times": {"this_property": ["Our DFT code, r²SCAN single point with Bader charges (8 atoms, 768 k-points): 37 s on 4 vCPUs (AMD EPYC)."]}}